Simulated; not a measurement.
{"formula": "VAu2", "space_group": "Immm", "property": "relaxed structure and ground state", "method": {"name": "BLYP", "program": "dft", "in_general": "The crystal is relaxed with density functional theory in a plane-wave PAW code, using BLYP, a GGA functional, with spin. DFT starts from a learned potential's guess (PET-MAD or PET-OMat) where that lies near the starting structure, and from the starting structure too where the guess goes far. A few collinear magnetic orders are tried wherever a moment survives, and the relaxation keeps the starting symmetry unless such an order lowers it. All this is at 0 K, for perfectly ordered crystals, without zero-point energy, spin–orbit coupling, a Hubbard U or long-range dispersion forces.", "caveats": ["It is sometimes given in Amm2, a subgroup of this structure's Cmcm."]}, "structure": {"cell": {"a": 3.409, "b": 3.639, "c": 8.737}, "sites": [["V", "2a", 0, 0, 0], ["Au", "4i", 0, 0, 0.3375]], "relaxed_in": "BLYP", "starting_structure": "a measured one from the Crystallography Open Database", "before_relaxation": {"space_group": "Cmcm", "cell": {"a": 8.482, "b": 4.81, "c": 4.684}, "sites": [["V", "4c", 0, 0.22, 0.25], ["Au", "8g", 0.17, 0.72, 0.25]]}}, "values": {"volume_Å3_per_atom": 18.06, "density_g_per_cm3": 13.63, "formation_energy_eV_per_atom": -0.054, "band_gap_eV": 0.0, "magnetic_order": "antiferromagnetic", "net_spin_moment_μB_per_formula_unit": 0.0, "largest_atomic_spin_moment_μB": 2.14}, "measured": ["Measured at an unlisted temperature, in space group Cmcm: a = 8.482 Å, b = 4.810 Å and c = 4.684 Å (Zeitschrift für Metallkunde 53, 433, 1962; COD 1510476). The relaxed volume is 13.4% larger. The relaxed crystal is more symmetric than the measured one: its cell's shape differs by strains of up to 4.1%, and its atoms are displaced by up to 0.16 Å. The measured crystal has twice as many atoms in its primitive cell."], "notes_on_the_results": {"notes": ["Relaxed VAu₂: space group Immm, 3 atoms in the primitive cell, 18.06 Å³ per atom, 13.63 g/cm³", "The crystal began in space group Cmcm with 6 atoms in the primitive cell, and ended within 0.03 Å of this higher symmetry.", "Neighbours: V has 10 Au (8 at 2.87 and 2 at 2.95 Å). Au has 7 Au (1 at 2.84, 4 at 2.92 and 2 at 3.41 Å) and 5 V (4 at 2.87 and 1 at 2.95 Å). The shortest V–V distance is 3.41 Å.", "DFT ends in this structure both from the starting structure and from a learned potential's guess.", "Formation energy: −0.054 eV per atom, from bcc V (space group Im-3m) and fcc Au (space group Fm-3m).", "Magnetism: antiferromagnetic, with no net moment. Spins are opposed in all of the V–V pairs at 3.41 Å and in none at 3.64 Å. The spins form alternating (101) layers, 3.2 Å apart. The moments within atomic spheres, whose radii are about 0.4 of each atom's shortest bond and so grow with it, are V ±2.14 μB.", "This is the lowest state found from 11 collinear starts. On the structure relaxed from parallel spins, rougher runs with fewer k-points give the states these energies in meV per V, by the share of V–V pairs that are opposed: this order (half at 3.50 Å, all at 4.96 Å and half at 5.05 Å), −96; none at 3.50 Å, none at 4.96 Å and all at 5.05 Å, −77; half at 3.50 Å, half at 4.96 Å and 3/4 at 5.05 Å, −68; half at 3.50 Å, half at 4.96 Å and 1/4 at 5.05 Å, −64; all at 3.50 Å, none at 4.96 Å and half at 5.05 Å, −30; parallel, 0. With each relaxed and with the full k-points, this state lies 104 meV per V below parallel spins. The list leaves out further states, from −62 up.", "Band gap (BLYP): none, so it is a metal. The density of states at the Fermi level, averaged over about 0.1 eV, is 0.72 per eV per atom."]}, "run_times": {"this_calculation": ["BLYP single point, 13 runs: from 7 s (6 atoms, 300 k-points, light settings) to 90 s (24 atoms, 72 k-points, spin-polarised, light settings) on 4 vCPUs (Intel Xeon), summing to 6.7 min.", "BLYP single point, 3 runs (spin-polarised): from 8 s (12 atoms, 150 k-points, light settings) to 64 s (6 atoms, 840 k-points) on 16 vCPUs, summing to 82 s.", "BLYP relaxation, 8 runs (spin-polarised): from 9 s (6 atoms, 360 k-points, 5 steps) to 52 s (12 atoms, 432 k-points, 4 steps) on 16 vCPUs, summing to 2.9 min.", "BLYP relaxation (6 atoms, 144 k-points, spin-polarised, 5 steps): 39 s on 4 vCPUs (Intel Xeon).", "BLYP single point with band energies (6 atoms, 840 k-points, bands at 1,024 k-points, spin-polarised): 43 s on 16 vCPUs (Intel Xeon).", "Together these used 1.8 vCPU-hours."]}}